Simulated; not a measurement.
{"formula": "Mn3Cr2Ti(PO4)6", "space_group": "P1", "property": "band gap", "method": {"name": "HSE06, without phonons or spin–orbit coupling", "program": "dft", "known_error": "In our tests on 44 magnetic insulators of 3d metals, HSE06 missed the measured gap, mostly an edge of absorption, by 0.7 eV on average, and was usually too wide."}, "notes": ["The least direct gap is taken within one spin.", "HSE06 can hold up moments and open a false gap in a compound that is really a metal, as many with one d electron or a mixed valence are.", "Coordinates of k are in the reciprocal axes of the conventional cell.", "The remaining notes are on the crystal's structure and ground state.", "r²SCAN+U can choose the wrong magnetic order, or give one to a crystal that really has none.", "With a U, an order of the d orbitals can distort a crystal far more than it really does."], "caution": "The crystal's structure or ground state is in some doubt; see the notes after the results.", "values": {"band_gap_eV": 1.37, "gap_type": "indirect", "valence_top_at": "zone-boundary point k = (0, 0, 0.5)", "conduction_bottom_at": "zone-boundary point k = (0.5, 0.5, 0)", "least_direct_gap_eV": 1.4, "least_direct_gap_at": "zone-boundary point k = (0.5, 0.5, 0)", "sizes_of_the_largest_moments_within_atomic_spheres_μB": {"Mn": 4.11, "Cr": 2.52}}, "structure": {"cell": {"a": 8.261, "b": 8.263, "c": 8.389, "alpha": 62.34, "beta": 62.18, "gamma": 62.42}, "sites": [["Mn", "1a", 0, 0, 0], ["Mn", "1a", 0.2067, 0.2034, 0.2058], ["Mn", "1a", 0.7016, 0.7142, 0.7076], ["Cr", "1a", 0.3495, 0.3555, 0.352], ["Cr", "1a", 0.852, 0.8526, 0.8514], ["Ti", "1a", 0.501, 0.4996, 0.498], ["P", "1a", 0.0972, 0.7978, 0.4039], ["P", "1a", 0.3035, 0.5988, 0.9029], ["P", "1a", 0.4017, 0.0998, 0.7896], ["P", "1a", 0.5982, 0.9086, 0.2976], ["P", "1a", 0.8027, 0.4043, 0.102], ["P", "1a", 0.8998, 0.3112, 0.6035], ["O", "1a", 0.0316, 0.8171, 0.2566], ["O", "1a", 0.1038, 0.2983, 0.4565], ["O", "1a", 0.1038, 0.7472, 0.901], ["O", "1a", 0.1685, 0.9585, 0.3577], ["O", "1a", 0.2565, 0.0301, 0.8055], ["O", "1a", 0.2582, 0.5931, 0.4289], ["O", "1a", 0.282, 0.4448, 0.1052], ["O", "1a", 0.3553, 0.1704, 0.9458], ["O", "1a", 0.3719, 0.5161, 0.7429], ["O", "1a", 0.4309, 0.2586, 0.5861], ["O", "1a", 0.4356, 0.1107, 0.2799], ["O", "1a", 0.4584, 0.6696, 0.8713], ["O", "1a", 0.5146, 0.7466, 0.3653], ["O", "1a", 0.5962, 0.4275, 0.2593], ["O", "1a", 0.6083, 0.9429, 0.7798], ["O", "1a", 0.6676, 0.8825, 0.446], ["O", "1a", 0.7429, 0.9094, 0.0981], ["O", "1a", 0.7471, 0.3739, 0.5114], ["O", "1a", 0.7937, 0.6093, 0.9581], ["O", "1a", 0.8248, 0.2603, 0.0282], ["O", "1a", 0.8467, 0.4693, 0.6798], ["O", "1a", 0.8971, 0.1109, 0.7469], ["O", "1a", 0.9453, 0.7843, 0.6082], ["O", "1a", 0.9621, 0.3452, 0.1804]], "relaxed_in": "r²SCAN+U (U = 1.7 eV on Mn, 1 eV on Cr and 1.4 eV on Ti)", "starting_structure": "a calculated one from the Materials Project"}, "ground_state": {"method": "r²SCAN+U", "program": "dft", "energy_above_hull_meV_per_atom": 89, "band_gap_eV": 0.13, "magnetic_order": "ferrimagnetic", "kind_of_order_is_decided_in_this_method": false}, "notes_on_the_results": {"notes": ["Both edges belong to the majority spin.", "The remaining notes are on the crystal's structure and ground state.", "The crystal's relaxation began in space group R3 with 36 atoms in the primitive cell, and didn't keep that symmetry.", "The magnetic order is undecided, since the lowest states are too close to rank with confidence.", "The gap depends on the order: in r²SCAN+U and on the same k-points, another state, with opposed spins and no net moment, has a gap that is 0.08 eV wider."]}, "run_times": {"this_property": ["HSE06 single point with band energies, 2 runs (36 atoms, 3×3×3 k-mesh, spin-polarised): 95 s (bands at 8 k-points) and 1.7 min (bands at 7 k-points) on 32 vCPUs (AMD EPYC)."]}}